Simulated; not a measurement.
{"formula": "Li2PbPdCl8", "space_group": "P-1", "property": "band gap", "method": {"name": "HSE06, without phonons or spin–orbit coupling, but for the values that name the coupling", "program": "dft", "known_error": "We have no test on such crystals, and in our tests on nine compounds of Pd, Pt or Ir without moments, none an oxide, fluoride or chloride, HSE06 missed the measured gap by 0.3 eV on average, either way."}, "notes": ["HSE06's band edges were sought on its k-mesh, at points where the ground state's bands lie at or near their edges, and where its own levels pointed to a narrower gap. So a place that symmetry doesn't fix is usually taken from those bands, and is only rough.", "The change that spin–orbit coupling makes to the gap is from HSE06 made self-consistent with it.", "In our tests on five halides of Tl or Pb, HSE06's gap with the coupling was 0.4 to 1.0 eV narrower than the measured one.", "Coordinates of k are in the reciprocal axes of the conventional cell."], "values": {"band_gap_eV": 1.49, "gap_type": "indirect, but nearly direct", "valence_top_at": "near k = (0.15, −0.17, 0.26)", "conduction_bottom_at": "zone-boundary point k = (0, 0.5, 0)", "least_direct_gap_eV": 1.52, "least_direct_gap_at": "zone-boundary point k = (0, 0.5, 0)", "band_gap_with_spin_orbit_eV": 1.47, "least_direct_gap_with_spin_orbit_eV": 1.5}, "structure": {"cell": {"a": 6.164, "b": 6.264, "c": 7.896, "alpha": 68.24, "beta": 83.4, "gamma": 81.19}, "sites": [["Li", "2i", 0.478, 0.5062, 0.795], ["Pb", "1a", 0, 0, 0], ["Pd", "1g", 0, 0.5, 0.5], ["Cl", "2i", 0.0705, 0.498, 0.7858], ["Cl", "2i", 0.1599, 0.8431, 0.3639], ["Cl", "2i", 0.3392, 0.2839, 0.4901], ["Cl", "2i", 0.4289, 0.7935, 0.9283]], "relaxed_in": "r²SCAN+rVV10", "starting_structure": "a calculated one from the Alexandria database"}, "ground_state": {"method": "r²SCAN+rVV10", "program": "dft", "energy_above_hull_meV_per_atom": 76, "band_gap_eV": 0.75, "band_gap_with_spin_orbit_eV": 0.74, "magnetic_order": "none"}, "run_times": {"this_property": ["HSE06 single point with band energies (12 atoms, 75 k-points, bands at 8 k-points): 40 s on 32 vCPUs (Intel Xeon).", "HSE06 single point with band energies (12 atoms, 18 k-points, bands at 2 k-points): 18 s on 16 vCPUs (Intel Xeon).", "HSE06+SOC single point with band energies (12 atoms, 18 k-points, bands at 2 k-points): 2.0 min on 16 vCPUs (Intel Xeon).", "Together these used 59 vCPU-minutes."]}}